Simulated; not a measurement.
{"formula": "Sr2Pd3O8", "space_group": "C2/m", "property": "Bader charges", "method": {"name": "r²SCAN, with Bader's analysis of the density", "program": "our DFT code", "known_error": "In our tests on over 100 crystals, our DFT code's and VASP's mean charges of an element differed by 0.01 e in the median, and by about 0.3 e at most, in perchlorates, where our DFT code's match a calculation with all the electrons."}, "notes": ["Sites are numbered by element in the order of the structure's list, and are given only where an element's atoms differ by 0.05 e or more.", "A Bader charge is not an oxidation state: in a salt it's usually smaller, and in an alloy it also counts how the atoms share the space.", "Our own script averages the atoms' charges, and gives any maximum of the density on a bond between two like atoms of a non-metal or metalloid to those atoms.", "The remaining notes are on the crystal's structure and ground state.", "In our tests on compounds of Rh, Ir, Pd, Pt or Au with oxygen or a halogen, the gap in r²SCAN was typically 30 to 50% narrower than HSE06's, which may itself be too wide."], "values": {"mean_charges_e": {"Sr": 1.65, "Pd": 1.48, "O": -0.97}, "charges_of_unlike_sites_e": {"O1": -0.92, "O2": -0.92, "O3": -1.01}, "mean_basin_volumes_Å3": {"Sr": 17.7, "Pd": 11.4, "O": 13.7}}, "structure": {"cell": {"a": 11.636, "b": 6.207, "c": 5.277, "beta": 109.78}, "sites": [["Sr", "4i", 0.2788, 0, 0.8339], ["Pd", "2a", 0, 0, 0], ["Pd", "4h", 0, 0.2527, 0.5], ["O", "4i", 0.0931, 0, 0.4021], ["O", "4i", 0.4009, 0, 0.5453], ["O", "8j", 0.1002, 0.2219, 0.8909]], "relaxed_in": "r²SCAN", "starting_structure": "a calculated one from the Alexandria database"}, "ground_state": {"method": "r²SCAN", "program": "our DFT code", "energy_above_hull_meV_per_atom": 0, "magnetic_order": "none"}, "run_times": {"this_property": ["Our DFT code, r²SCAN single point with Bader charges (13 atoms, 216 k-points): 30 s on 4 vCPUs (AMD EPYC)."]}}